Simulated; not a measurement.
{"formula": "Mo2BC", "space_group": "Cmcm", "property": "the elastic constants, and the bulk, shear and Young's moduli", "method": {"name": "small strains, starting from the crystal as relaxed in rev-vdW-DF2", "program": "VASP 6.6.1", "run_in": "rev-vdW-DF2", "as_run": ["VASP strained the relaxed crystal, in rev-vdW-DF2."], "in_general": "The cell is strained slightly along each independent direction, its atoms are relaxed, and the elastic constants are read from the stresses, in the ground state's own method and magnetic order. The moduli are Hill's means for a dense polycrystal at 0 K. They say how a perfect crystal gives at first, and nothing of when it yields or breaks. Our DFT code, VASP or ABINIT gives the forces and stresses, and our own scripts fit the constants to them. Outside our DFT code they also relax the atoms, and they correct VASP's stress for its cutoff."}, "notes": ["VASP strained the relaxed crystal, in rev-vdW-DF2."], "values": {"bulk_modulus_in_GPa": 325, "shear_modulus_in_GPa": 189, "Young's_modulus_in_GPa": 474}, "structure": {"cell": {"a": 3.095, "b": 17.459, "c": 3.064}, "sites": [["Mo", "4c", 0, 0.0721, 0.25], ["Mo", "4c", 0, 0.315, 0.25], ["B", "4c", 0, 0.4718, 0.25], ["C", "4c", 0, 0.1915, 0.25]], "relaxed_in": "rev-vdW-DF2", "starting_structure": "a calculated one from the Materials Project"}, "notes_on_the_results": {"notes": ["Elastic constants in GPa (atoms relaxed under strains of about 2%, x along a and y in the plane of a and b): C₁₁ = 537, C₁₂ = 210, C₁₃ = 223, C₂₂ = 558, C₂₃ = 198, C₃₃ = 568, C₄₄ = 171, C₅₅ = 265, C₆₆ = 178.", "A polycrystal, by Hill's mean: bulk modulus 325 GPa, shear modulus 189 GPa, Young's modulus 474 GPa, Poisson's ratio 0.26."]}, "run_times": {"this_calculation": ["The learned potential PET-OMat, finite-difference Hessian to precondition DFT's relaxation, 6 runs (8 atoms): 8 to 10 s each on 4 vCPUs (AMD EPYC), summing to 53 s.", "VASP, rev-vdW-DF2 relaxation in a fixed cell for the elastic constants, 6 runs (8 atoms, 22×22×22 k-mesh): from 2.7 h to 3.7 h (both of those: 5 steps) on 16 vCPUs, summing to 19 h.", "Together these used 307 vCPU-hours."]}}